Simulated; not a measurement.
{"formula": "Sr2Bi2O2S3", "space_group": "C2/m", "property": "infrared spectrum", "method": {"name": "r²SCAN, from the harmonic vibrations at Γ and the Born charges", "program": "dft", "known_error": "In our tests of r²SCAN on 200 measured infrared and Raman lines of 41 crystals, half of the frequencies were within 1.6% and nine in ten within 7%, soft ones worst, but no intensity was compared with a measurement."}, "notes": ["By symmetry, the optical modes are 8Ag + 4Bg, seen in Raman spectra alone; and 4Au + 8Bu, seen in infrared spectra alone.", "Only a few kinds of bond are examined in naming a mode's motion, so it may also stretch others.", "The lines are at their harmonic, transverse frequencies. Stability away from Γ wasn't calculated. Intensities are areas, averaged over directions and for a mole of the formula as it's written. A relative one has the largest as 100, and is null where symmetry forbids the line. Brackets give the direction of the field that is absorbed. Only the main shares of the kinetic energy are given.", "The values leave out spin–orbit coupling.", "The remaining notes are on the crystal's structure and ground state.", "Without spin–orbit coupling, the gap in r²SCAN of a compound of Pb, Bi or Po can be far wider than the real one, as it is in PbTe and Bi₂Te₃.", "With spin–orbit coupling a gap in r²SCAN is usually too narrow, so it needn't be nearer the real one than the gap without."], "caution": "Some of these results are doubtful; see the notes after them.", "structure": {"cell": {"a": 13.143, "b": 3.981, "c": 9.514, "beta": 124.19}, "sites": [["Sr", "4i", 0.0981, 0, 0.3913], ["Bi", "4i", 0.3079, 0, 0.8642], ["O", "4i", 0.313, 0, 0.6509], ["S", "2a", 0, 0, 0], ["S", "4i", 0.3705, 0, 0.2865]], "relaxed_in": "r²SCAN", "starting_structure": "a calculated one, made by putting other elements into a structure from the Materials Project or the Crystallography Open Database and relaxing it with the learned potential PET-OMat"}, "values": {"infrared_active_lines": 12, "strongest_line_cm-1": 102, "its_intensity_km_per_mol": 1547, "total_intensity_km_per_mol": 6686, "highest_polar_longitudinal_frequency_cm-1": 599, "lines": [{"frequency_cm-1": 51, "symmetry": "Bg", "relative_intensity": null, "raman_active": true, "kinetic_energy": "Bi 89%", "motion": "shifts BiO groups"}, {"frequency_cm-1": 62, "symmetry": "Au (∥ b)", "relative_intensity": 63, "raman_active": false, "kinetic_energy": "Bi 42%, Sr 31%, S 24%", "motion": "stretches Bi–S"}, {"frequency_cm-1": 71, "symmetry": "Ag", "relative_intensity": null, "raman_active": true, "kinetic_energy": "Bi 57%, Sr 31%", "motion": "shifts BiO groups"}, {"frequency_cm-1": 76, "symmetry": "Bu (⊥ b)", "relative_intensity": 16, "raman_active": false, "kinetic_energy": "S 59%, Sr 30%"}, {"frequency_cm-1": 85, "symmetry": "Ag", "relative_intensity": null, "raman_active": true, "kinetic_energy": "Bi 80%", "motion": "shifts BiO groups"}, {"frequency_cm-1": 102, "symmetry": "Au (∥ b)", "relative_intensity": 100, "raman_active": false, "kinetic_energy": "S 61%, Sr 38%", "motion": "stretches Bi–S"}, {"frequency_cm-1": 102, "symmetry": "Bg", "relative_intensity": null, "raman_active": true, "kinetic_energy": "Sr 85%"}, {"frequency_cm-1": 116, "symmetry": "Bu (⊥ b)", "relative_intensity": 13, "raman_active": false, "kinetic_energy": "Sr 59%, S 20%, Bi 19%"}, {"frequency_cm-1": 117, "symmetry": "Ag", "relative_intensity": null, "raman_active": true, "kinetic_energy": "S 54%, Bi 22%, Sr 21%"}, {"frequency_cm-1": 135, "symmetry": "Ag", "relative_intensity": null, "raman_active": true, "kinetic_energy": "Sr 53%, S 30%, Bi 16%"}, {"frequency_cm-1": 145, "symmetry": "Bu (⊥ b)", "relative_intensity": 28, "raman_active": false, "kinetic_energy": "S 78%, Bi 20%"}, {"frequency_cm-1": 153, "symmetry": "Bu (⊥ b)", "relative_intensity": 11, "raman_active": false, "kinetic_energy": "Sr 45%, S 44%"}, {"frequency_cm-1": 155, "symmetry": "Bg", "relative_intensity": null, "raman_active": true, "kinetic_energy": "S 94%", "motion": "stretches Bi–S"}, {"frequency_cm-1": 167, "symmetry": "Ag", "relative_intensity": null, "raman_active": true, "kinetic_energy": "Sr 86%"}, {"frequency_cm-1": 184, "symmetry": "Bu (⊥ b)", "relative_intensity": 66, "raman_active": false, "kinetic_energy": "S 63%, Bi 23%", "motion": "stretches Bi–S"}, {"frequency_cm-1": 221, "symmetry": "Au (∥ b)", "relative_intensity": 0, "raman_active": false, "kinetic_energy": "S 100%", "motion": "stretches Bi–S"}, {"frequency_cm-1": 251, "symmetry": "Ag", "relative_intensity": null, "raman_active": true, "kinetic_energy": "S 89%", "motion": "stretches Bi–S"}, {"frequency_cm-1": 254, "symmetry": "Bu (⊥ b)", "relative_intensity": 2, "raman_active": false, "kinetic_energy": "S 98%", "motion": "stretches Bi–S"}, {"frequency_cm-1": 316, "symmetry": "Ag", "relative_intensity": null, "raman_active": true, "kinetic_energy": "O 95%", "motion": "turns BiO groups"}, {"frequency_cm-1": 318, "symmetry": "Au (∥ b)", "relative_intensity": 29, "raman_active": false, "kinetic_energy": "O 91%", "motion": "turns BiO groups"}, {"frequency_cm-1": 336, "symmetry": "Bu (⊥ b)", "relative_intensity": 20, "raman_active": false, "kinetic_energy": "O 84%", "motion": "turns BiO groups"}, {"frequency_cm-1": 338, "symmetry": "Bg", "relative_intensity": null, "raman_active": true, "kinetic_energy": "O 96%", "motion": "turns BiO groups"}, {"frequency_cm-1": 533, "symmetry": "Bu (⊥ b)", "relative_intensity": 84, "raman_active": false, "kinetic_energy": "O 94%", "motion": "stretches Bi–O"}, {"frequency_cm-1": 581, "symmetry": "Ag", "relative_intensity": null, "raman_active": true, "kinetic_energy": "O 94%", "motion": "stretches Bi–O"}]}, "ground_state": {"method": "r²SCAN", "program": "dft", "energy_above_hull_meV_per_atom": 0, "magnetic_order": "none"}, "notes_on_the_results": {"notes": ["The second strongest line, at 533 cm⁻¹, is 84% as strong as the strongest, so a small error could make them change places.", "The Born charges, as means over directions and each element's atoms, are 2.83 for Sr, 4.38 for Bi, −2.44 for O and −3.18 for S. A line's dipole needn't follow from the mean Born charges, since their principal values run from 2.68 to 6.27 for Bi, from −3.25 to −1.93 for O and from −4.64 to −1.27 for S."]}, "run_times": {"this_property": ["r²SCAN DFPT Γ-point phonons, permittivity and Born charges with their ground state (9 atoms, 81 k-points, further k-points of its own for the field's response): 54 s on 16 vCPUs (AMD EPYC).", "r²SCAN DFPT Γ-point phonons with their ground state (9 atoms, 300 k-points): 41 s on 16 vCPUs (AMD EPYC).", "Together these used 25 vCPU-minutes."]}}